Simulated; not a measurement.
{"formula": "MgCrO4", "space_group": "C2/m", "property": "electric field gradients and quadrupole couplings", "method": {"name": "r²SCAN", "program": "dft", "known_error": "In our tests on 74 crystals, 83 quadrupole couplings of various elements lay typically 10% from the measured ones, and within 25% four times in five, though small ones can be far off."}, "notes": ["The gradients are for atoms at rest. Vzz is the tensor's principal value of largest size. A coupling is the size of eQVzz/h, for the isotope's tabulated quadrupole moment Q (Stone, IAEA, INDC(NDS)-0833, 2021). A site's number counts its element's sites in the structure's order.", "The remaining notes are on the crystal's structure and ground state.", "A real form can lie above another if it is made at high pressure or temperature. DFT can also misrank two forms, as r²SCAN puts rutile above anatase, and hcp Co above bcc.", "In a chromate or an alkali metal's vanadate, the gap in r²SCAN can be too wide, as four were by 15 to 23% in our tests."], "caution": "Some of these results are doubtful; see the notes after them.", "values": {"sites": {"Mg1": {"Vzz_1e21_V_per_m2": 0.87, "asymmetry": 0.24, "Vzz_axis": "at 52° to its shortest bond (to O)", "isotope": "25Mg", "quadrupole_coupling_size_MHz": 4.19, "highest_NQR_line_MHz": 1.24}, "Mg2": {"Vzz_1e21_V_per_m2": -0.54, "asymmetry": 0.73, "Vzz_axis": "at 70° to its shortest bond (to O)", "isotope": "25Mg", "quadrupole_coupling_size_MHz": 2.62, "highest_NQR_line_MHz": 0.724}, "Cr1": {"Vzz_1e21_V_per_m2": -2.42, "asymmetry": 0.91, "isotope": "53Cr", "quadrupole_coupling_size_MHz": 8.76, "highest_NQR_line_MHz": 4.95}, "Cr2": {"Vzz_1e21_V_per_m2": 2.93, "asymmetry": 0.64, "isotope": "53Cr", "quadrupole_coupling_size_MHz": 10.6, "highest_NQR_line_MHz": 5.66}, "O1": {"Vzz_1e21_V_per_m2": 4.94, "asymmetry": 0.05, "isotope": "17O", "quadrupole_coupling_size_MHz": 3.06, "highest_NQR_line_MHz": 0.916}, "O2": {"Vzz_1e21_V_per_m2": -4.04, "asymmetry": 0.79, "isotope": "17O", "quadrupole_coupling_size_MHz": 2.5, "highest_NQR_line_MHz": 0.685}, "O3": {"Vzz_1e21_V_per_m2": 4.9, "asymmetry": 0.45, "isotope": "17O", "quadrupole_coupling_size_MHz": 3.04, "highest_NQR_line_MHz": 0.879}, "O4": {"Vzz_1e21_V_per_m2": 3.52, "asymmetry": 0.75, "isotope": "17O", "quadrupole_coupling_size_MHz": 2.18, "highest_NQR_line_MHz": 0.6}, "O5": {"Vzz_1e21_V_per_m2": -3.81, "asymmetry": 0.94, "isotope": "17O", "quadrupole_coupling_size_MHz": 2.36, "highest_NQR_line_MHz": 0.629}}}, "structure": {"cell": {"a": 9.92, "b": 9.125, "c": 6.743, "beta": 103.89}, "sites": [["Mg", "4g", 0, 0.1806, 0], ["Mg", "4i", 0.2043, 0, 0.3641], ["Cr", "4h", 0, 0.2551, 0.5], ["Cr", "4i", 0.2754, 0, 0.9108], ["O", "4i", 0.143, 0, 0.0373], ["O", "4i", 0.2135, 0, 0.6667], ["O", "8j", 0.0441, 0.1556, 0.3167], ["O", "8j", 0.133, 0.3533, 0.6038], ["O", "8j", 0.136, 0.3524, 0.0233]], "relaxed_in": "r²SCAN", "starting_structure": "a calculated one from the Materials Project"}, "ground_state": {"method": "r²SCAN", "program": "dft", "energy_above_hull_meV_per_atom": 14, "magnetic_order": "none"}, "notes_on_the_results": {"notes": ["Where the asymmetry is near 1, Vzz's sign and axis say little.", "The remaining notes are on the crystal's structure and ground state.", "The crystal lies 14 meV per atom above another structure of this formula, one from the Materials Project in space group Cmcm."]}, "run_times": {"this_property": ["r²SCAN single point with electric field gradients (24 atoms, 147 k-points): 11 s on 16 vCPUs (AMD EPYC)."]}}